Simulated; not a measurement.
{"formula": "Ru2PdPt8", "space_group": "C2/m", "property": "magnetic moments under pressure", "method": {"name": "r²SCAN, from cells of slightly less and more volume with the shape and atoms relaxed, at 0 K", "program": "dft", "known_error": "In our tests of r²SCAN on three strongly magnetic metals, the net moment's fall with pressure was within 12% of the measured one in two of them, but three times too small in YFe₂, and in 29 crystals whose d ln m/d ln V was 1 or more, another meta-GGA found no magnetic order in half, and typically differed by a factor of two in the rest."}, "notes": ["The values leave out spin–orbit coupling.", "The remaining notes are on the crystal's structure and ground state.", "The magnetic orders were compared without spin–orbit coupling, which is strong on Ru, and can change which is lowest."], "caution": "The crystal's structure or ground state is in some doubt; see the notes after the results.", "structure": {"cell": {"a": 14.126, "b": 3.888, "c": 6.198, "beta": 105.11}, "sites": [["Ru", "4i", 0.2708, 0, 0.3709], ["Pd", "2a", 0, 0, 0], ["Pt", "4i", 0.0945, 0, 0.4625], ["Pt", "4i", 0.1843, 0, 0.9171], ["Pt", "4i", 0.3612, 0, 0.8051], ["Pt", "4i", 0.4508, 0, 0.2697]], "relaxed_in": "r²SCAN", "starting_structure": "a calculated one from the Alexandria database"}, "values": {"log_moment_slope_with_log_volume": 10.3, "hydrostatic_bulk_modulus_GPa": 261}, "ground_state": {"method": "r²SCAN", "program": "dft", "energy_above_hull_meV_per_atom": 10, "magnetic_order": "antiferromagnetic"}, "notes_on_the_results": {"notes": ["With 2% less and more volume (steps of 0.02 in ln V), and the shape and atoms relaxed, in the same magnetic order, the pressure changes by +5.52 and −4.93 GPa, which is a bulk modulus of 261 GPa. Each 1% of volume changes a by 0.35%, b by 0.31% and c by 0.33%, and the angles too.", "The integral of the spin density's size, which is 0.18 μB per atom, changes by −21.54% when squeezed and by +19.67% when stretched, so d ln m/d ln V is 10.30.", "The remaining notes are on the crystal's structure and ground state.", "Only some starts reach its moments, and DFT often gives such a metal moments that the real one lacks, so this one's may not be real.", "Spin–orbit coupling takes the ground state's largest spin moment from 0.61 to 0.39 μB."]}, "run_times": {"this_property": ["r²SCAN relaxation in a fixed cell, 11 runs (22 atoms, 300 k-points, spin-polarised): from 34 s (1 step) to 3.9 min (3 steps) on 16 vCPUs, summing to 14 min."]}}